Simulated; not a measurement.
{"series": "Capture at the (0/-1) level of C_i in 4H-SiC, alone and with a neighbouring defect", "what_changes": "the neighbour", "about": "These values are gathered from the members' own records, and the series may have further members that aren't given here. A pair of members is compared in the methods that have both. The methods disagree on it if two put it in opposite orders, each by more than any stated margin, and it's otherwise too close to tell if one is within that margin. Signs are counted likewise. A percentage is null where the mean size is within the margin. Agreement between methods doesn't show that they're right.", "quantities": [{"quantity": "the level above the valence band, in eV", "methods_and_checks": ["DFT, in supercells of 120 to 224 sites, with the screened hybrid HSE06, r²SCAN with 1/ε∞ of exact exchange (DD-r²SCAN), the middle-range hybrid HISS and plain r²SCAN. Each has its own band edges and its own curves, along the line between the two charges' minima. A small v is a vacancy. HSE06's levels passed their lab check, missing 55 measured ones, mostly in Si, Ge and GaN, by 0.13 eV on average (10% of the gap), while HISS's and r²SCAN's failed it. HSE06's differences within a host missed by 0.14 eV, nearly their own mean size, its only three in oxides were about 0.4 eV too shallow, and no gate oxide or silicon nitride was checked."], "members": [{"member": "C_i–H_i", "note": "Its own record has further notes.", "HSE06": 2.7, "DD-r²SCAN": 2.92, "HISS": 3.13, "r²SCAN": 2.32}, {"member": "B_C–C_i", "note": "It lies on the quasi-cubic site of C. 0 is never the stable charge if another defect of the same atoms counts at +1.", "DD-r²SCAN": 2.47, "HISS": 2.65, "r²SCAN": 1.91}, {"member": "C_Si–C_i", "note": "It lies on the quasi-cubic site of Si. Its own record has further notes.", "HSE06": 2.69, "DD-r²SCAN": 2.93, "HISS": 3.16, "r²SCAN": 2.33}, {"member": "C_i–N_i", "note": "0 is never the stable charge.", "HSE06": 2.5, "DD-r²SCAN": 2.69, "HISS": 2.9, "r²SCAN": 2.13}, {"member": "C_i–F_i", "note": "Its own record has further notes.", "HSE06": 2.51, "DD-r²SCAN": 2.74, "HISS": 2.97, "r²SCAN": 2.15}, {"member": "Mg_Si–C_i", "note": "It lies on the quasi-cubic site of Si. Its own record has further notes.", "HSE06": 1.88, "DD-r²SCAN": 1.98, "HISS": 2.13, "r²SCAN": 1.52}, {"member": "Al_Si–C_i", "note": "It lies on the quasi-cubic site of Si.", "HISS": 2.36, "r²SCAN": 1.67}, {"member": "P_C–C_i", "note": "It lies on the quasi-cubic site of C. Its own record has further notes. At the charge 0 the two parts aren't bonded to each other, but lie on opposite sides of one Si. At the charge -1 the two parts aren't bonded to each other, but lie on opposite sides of one Si.", "HSE06": 2.31, "DD-r²SCAN": 2.49, "HISS": 2.71, "r²SCAN": 1.92}, {"member": "P_Si–C_i", "note": "It lies on the hexagonal site of Si.", "HSE06": 2.08, "DD-r²SCAN": 2.25, "HISS": 2.44, "r²SCAN": 1.7}, {"member": "Cl_C–C_i", "note": "It lies on the hexagonal site of C. Its own record has further notes. In Cl_C–C_i(0), Cl has left its site. In Cl_C–C_i(-1), Cl has left its site.", "HSE06": 2.91, "DD-r²SCAN": 3.1, "HISS": 3.35, "r²SCAN": 2.47}, {"member": "Sc_Si–C_i", "note": "It lies on the quasi-cubic site of Si. Its own record has further notes.", "HISS": 2.36, "r²SCAN": 1.7}, {"member": "Ti_Si–C_i", "note": "It lies on the quasi-cubic site of Si.", "HSE06": 2.25, "DD-r²SCAN": 2.33, "HISS": 2.51}, {"member": "Ga_Si–C_i", "note": "It lies on the quasi-cubic site of Si.", "DD-r²SCAN": 2.22, "HISS": 2.38}, {"member": "As_Si–C_i", "note": "It lies on the hexagonal site of Si.", "HSE06": 2.19, "DD-r²SCAN": 2.36, "HISS": 2.55, "r²SCAN": 1.8}]}, {"quantity": "the mean of the two charges' relaxation energies, in eV", "methods_and_checks": ["DFT, in supercells of 120 to 224 sites, with the screened hybrid HSE06, r²SCAN with 1/ε∞ of exact exchange (DD-r²SCAN), the middle-range hybrid HISS and plain r²SCAN. Each has its own band edges and its own curves, along the line between the two charges' minima. A small v is a vacancy. These missed their lab check: 20 in HSE06, mostly in GaN, were too large by 0.17 eV on average (53% of their mean), as an offset and not a factor, though changes within a host were good to 28%."], "members": [{"member": "C_i–H_i", "note": "Its own record has further notes.", "HSE06": 0.34, "HISS": 0.39, "r²SCAN": 0.3}, {"member": "B_C–C_i", "note": "It lies on the quasi-cubic site of C. 0 is never the stable charge if another defect of the same atoms counts at +1.", "DD-r²SCAN": 0.87, "r²SCAN": 0.75}, {"member": "C_Si–C_i", "note": "It lies on the quasi-cubic site of Si. Its own record has further notes.", "HSE06": 0.76, "HISS": 0.88, "r²SCAN": 0.71}, {"member": "C_i–N_i", "note": "0 is never the stable charge.", "HSE06": 0.72, "HISS": 0.84, "r²SCAN": 0.67}, {"member": "C_i–F_i", "note": "Its own record has further notes.", "HSE06": 0.8, "DD-r²SCAN": 0.85, "HISS": 0.92, "r²SCAN": 0.75}, {"member": "Mg_Si–C_i", "note": "It lies on the quasi-cubic site of Si. Its own record has further notes.", "HSE06": 0.73, "DD-r²SCAN": 0.73, "HISS": 0.8, "r²SCAN": 0.67}, {"member": "Al_Si–C_i", "note": "It lies on the quasi-cubic site of Si.", "HSE06": 0.53, "HISS": 0.61, "r²SCAN": 0.49}, {"member": "P_C–C_i", "note": "It lies on the quasi-cubic site of C. Its own record has further notes. At the charge 0 the two parts aren't bonded to each other, but lie on opposite sides of one Si. At the charge -1 the two parts aren't bonded to each other, but lie on opposite sides of one Si.", "HSE06": 0.42, "HISS": 0.5}, {"member": "P_Si–C_i", "note": "It lies on the hexagonal site of Si.", "HSE06": 0.43, "HISS": 0.49}, {"member": "Cl_C–C_i", "note": "It lies on the hexagonal site of C. Its own record has further notes. In Cl_C–C_i(0), Cl has left its site. In Cl_C–C_i(-1), Cl has left its site.", "DD-r²SCAN": 0.44, "HISS": 0.49, "r²SCAN": 0.37}, {"member": "Sc_Si–C_i", "note": "It lies on the quasi-cubic site of Si. Its own record has further notes.", "HSE06": 0.57, "DD-r²SCAN": 0.58, "HISS": 0.63, "r²SCAN": 0.53}, {"member": "Ti_Si–C_i", "note": "It lies on the quasi-cubic site of Si.", "HSE06": 0.43, "DD-r²SCAN": 0.44, "HISS": 0.49}, {"member": "Ga_Si–C_i", "note": "It lies on the quasi-cubic site of Si.", "HSE06": 0.54, "HISS": 0.61, "r²SCAN": 0.49}, {"member": "As_Si–C_i", "note": "It lies on the hexagonal site of Si.", "HSE06": 0.44, "DD-r²SCAN": 0.46, "HISS": 0.51, "r²SCAN": 0.41}]}, {"quantity": "the classical barrier to capturing an electron, in eV, where the level is in the gap and the curves give one under 2.5", "methods_and_checks": ["DFT, in supercells of 120 to 224 sites, with the screened hybrid HSE06, r²SCAN with 1/ε∞ of exact exchange (DD-r²SCAN), the middle-range hybrid HISS and plain r²SCAN. Each has its own band edges and its own curves, along the line between the two charges' minima. A small v is a vacancy. These missed their lab check: half of 16 in HSE06 were 0.12 to 2.3 eV where the measured activation energy is under 0.09, so a high one doesn't show that the real capture is slow."], "members": [{"member": "C_i–H_i", "note": "Its own record has further notes.", "HSE06": 0.01, "DD-r²SCAN": 0.05, "HISS": 0.02, "r²SCAN": 0.0}, {"member": "B_C–C_i", "note": "It lies on the quasi-cubic site of C. 0 is never the stable charge if another defect of the same atoms counts at +1.", "HSE06": 0.0, "DD-r²SCAN": 0.0, "HISS": 0.0, "r²SCAN": 0.01}, {"member": "C_Si–C_i", "note": "It lies on the quasi-cubic site of Si. Its own record has further notes.", "HSE06": 0.01, "DD-r²SCAN": 0.0, "HISS": 0.02, "r²SCAN": 0.05}, {"member": "C_i–N_i", "note": "0 is never the stable charge.", "HSE06": 0.0, "DD-r²SCAN": 0.03, "HISS": 0.01, "r²SCAN": 0.01}, {"member": "C_i–F_i", "note": "Its own record has further notes.", "HSE06": 0.08, "DD-r²SCAN": 0.05, "HISS": 0.08}, {"member": "Mg_Si–C_i", "note": "It lies on the quasi-cubic site of Si. Its own record has further notes. HSE06's is not found, as the level stops moving."}, {"member": "Al_Si–C_i", "note": "It lies on the quasi-cubic site of Si."}, {"member": "P_C–C_i", "note": "It lies on the quasi-cubic site of C. Its own record has further notes. At the charge 0 the two parts aren't bonded to each other, but lie on opposite sides of one Si. At the charge -1 the two parts aren't bonded to each other, but lie on opposite sides of one Si."}, {"member": "P_Si–C_i", "note": "It lies on the hexagonal site of Si."}, {"member": "Cl_C–C_i", "note": "It lies on the hexagonal site of C. Its own record has further notes. In Cl_C–C_i(0), Cl has left its site. In Cl_C–C_i(-1), Cl has left its site.", "HSE06": 0.01, "DD-r²SCAN": 0.0, "HISS": 0.01, "r²SCAN": 0.04}, {"member": "Sc_Si–C_i", "note": "It lies on the quasi-cubic site of Si. Its own record has further notes.", "r²SCAN": 0.08}, {"member": "Ti_Si–C_i", "note": "It lies on the quasi-cubic site of Si."}, {"member": "Ga_Si–C_i", "note": "It lies on the quasi-cubic site of Si."}, {"member": "As_Si–C_i", "note": "It lies on the hexagonal site of Si."}]}, {"quantity": "the classical barrier to capturing a hole, in eV, where the level is in the gap and the curves give one under 2.5", "methods_and_checks": ["DFT, in supercells of 120 to 224 sites, with the screened hybrid HSE06, r²SCAN with 1/ε∞ of exact exchange (DD-r²SCAN), the middle-range hybrid HISS and plain r²SCAN. Each has its own band edges and its own curves, along the line between the two charges' minima. A small v is a vacancy. These missed their lab check: half of 16 in HSE06 were 0.12 to 2.3 eV where the measured activation energy is under 0.09, so a high one doesn't show that the real capture is slow."], "members": [{"member": "C_i–H_i", "note": "Its own record has further notes. HSE06's is over 2.5."}, {"member": "B_C–C_i", "note": "It lies on the quasi-cubic site of C. 0 is never the stable charge if another defect of the same atoms counts at +1. HSE06's is not found, as too few points count."}, {"member": "C_Si–C_i", "note": "It lies on the quasi-cubic site of Si. Its own record has further notes. HSE06's, DD-r²SCAN's, HISS's and r²SCAN's rest on an extended curve."}, {"member": "C_i–N_i", "note": "0 is never the stable charge. HSE06's, DD-r²SCAN's, HISS's and r²SCAN's rest on an extended curve."}, {"member": "C_i–F_i", "note": "Its own record has further notes. HSE06's is not found, as too few points count."}, {"member": "Mg_Si–C_i", "note": "It lies on the quasi-cubic site of Si. Its own record has further notes."}, {"member": "Al_Si–C_i", "note": "It lies on the quasi-cubic site of Si."}, {"member": "P_C–C_i", "note": "It lies on the quasi-cubic site of C. Its own record has further notes. At the charge 0 the two parts aren't bonded to each other, but lie on opposite sides of one Si. At the charge -1 the two parts aren't bonded to each other, but lie on opposite sides of one Si. HSE06's and r²SCAN's rest on an extended curve."}, {"member": "P_Si–C_i", "note": "It lies on the hexagonal site of Si. HSE06's, DD-r²SCAN's, HISS's and r²SCAN's rest on an extended curve."}, {"member": "Cl_C–C_i", "note": "It lies on the hexagonal site of C. Its own record has further notes. In Cl_C–C_i(0), Cl has left its site. In Cl_C–C_i(-1), Cl has left its site. HSE06's is over 2.5."}, {"member": "Sc_Si–C_i", "note": "It lies on the quasi-cubic site of Si. Its own record has further notes. HSE06's, DD-r²SCAN's, HISS's and r²SCAN's rest on an extended curve."}, {"member": "Ti_Si–C_i", "note": "It lies on the quasi-cubic site of Si."}, {"member": "Ga_Si–C_i", "note": "It lies on the quasi-cubic site of Si. r²SCAN's rests on an extended curve."}, {"member": "As_Si–C_i", "note": "It lies on the hexagonal site of Si. HSE06's is over 2.5. r²SCAN's rests on an extended curve."}]}]}